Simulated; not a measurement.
{"formula": "RhSnS", "space_group": "P2_1/c", "property": "point defect", "of": {"defect": "Br on S's site"}, "method": {"name": "r²SCAN supercell at one k-point, searched from several starting structures in PBEsol, corrected for its size, and set against HSE06's band edges", "program": "VASP 6.6.1, with our DFT code for the band edges and the permittivity, and pydefect 0.10.1 for the correction", "known_error": "Twenty donors' levels were 0.15 eV from measured ones on average, but the seven deeper than 0.1 eV were 0.4 off and the worst 1.4; formation energies were 0.5 eV off for Schottky and Frenkel pairs, nearly all in halides, and a like calculation of neutral oxygen vacancies was 0.8 eV off."}, "notes": ["Charges from +1 to −1 were calculated, in a supercell of 72 atoms whose images lie 11.7 Å apart. There, at one mean-value k-point, away from Γ, VASP relaxed ten defect structures with PBEsol, and then, with r²SCAN, the best at each charge that the defect held. A relaxation stops, often at its first step in the second functional, once it is predicted to gain under 4 meV more in the first or 8 meV in the second, and that gain is counted. One that runs out of steps may have up to 50 meV left. The size correction (after Kumagai and Oba) uses a static permittivity of 30 to 41 by axis.", "Br₂ is taken as no richer than at 1000 K and 1 bar, and all else is at 0 K.", "Only the nearest neighbours are listed, so longer bonds may be left out."], "caution": "Some of these results are doubtful; see the notes after them.", "structure": {"cell": {"a": 6.234, "b": 6.208, "c": 6.264, "beta": 111.93}, "sites": [["Rh", "4e", 0.2024, 0.0128, 0.1945], ["Sn", "4e", 0.3516, 0.6319, 0.1272], ["S", "4e", 0.1499, 0.1313, 0.8186]], "relaxed_in": "r²SCAN", "starting_structure": "a calculated one from the Alexandria database"}, "values": {"host_band_gap_eV": 0.55, "stable_charges": [1, 0], "further_charges_may_be_stable": true, "transition_levels": [{"charges": "+1/0", "above_valence_band_eV": 0.34, "below_conduction_band_eV": 0.21}], "formation_energy_with_fermi_level_at_valence_band_top_eV": {"+1": 1.23, "0": 1.57}, "formation_energy_with_fermi_level_in_mid_gap_eV": 1.51, "growth_for_these_energies": {"favours_the_defect": "most", "chemical_potentials_from_elements_at_0_K_eV": {"Br": -1.08, "S": -0.85}, "in_equilibrium_with": ["Br₂ gas at 1000 K and 1 bar", "solid RhSn (structure by analogy)"]}, "unpaired_electrons": {"+1": 0, "0": 1}}, "ground_state": {"method": "r²SCAN", "program": "our DFT code", "energy_above_hull_meV_per_atom": 0, "magnetic_order": "none"}, "notes_on_the_results": {"notes": ["Aligned by the mean electrostatic potential, HSE06's valence-band top lies 0.22 eV below r²SCAN's, and its conduction-band bottom 0.07 eV above r²SCAN's, whose gap is 0.26 eV with the supercell's settings. These values leave out spin–orbit coupling, which hardly changes the ground state's gap. Unless it is said below, a deep level stays put while those edges move, so its depth changes by that edge's shift.", "At a charge of 0 the electron has a wide orbital made of the band's own states, so that electron's energy is counted from the conduction-band bottom, and moves with it from r²SCAN to HSE06.", "At a charge of +1, it has 3 Rh at 2.47 to 2.52 Å and 1 Sn at 2.79 Å, where S had 3 Rh at 2.34 to 2.41 Å and 1 Sn at 2.61 Å. At a charge of 0, with one unpaired electron and 52% of the atoms' spin on two Rh and one S, it has 3 Rh at 2.53 to 2.55 Å and 1 Sn at 2.77 Å, where S had 3 Rh at 2.34 to 2.41 Å and 1 Sn at 2.61 Å.", "The following capture's numbers are only for information, and aren't settled, since a carrier has a wide orbital, which so small a cell confines. At a charge of 0 the defect can capture a hole from the valence-band top, which frees 0.34 eV. The atoms then move, by 1.2 amu^½ Å in mass-weighted distance, and give 0.08 eV to phonons, so the emission peaks at 0.26 eV. They relax too little within the cell for the phonons' energy to be told from noise, but by a classical estimate the band is 0.15 eV wide at half its height at 300 K. As it came, that energy is 25 meV, for a Huang–Rhys factor of 3.3, which is only for information. The two states' parabolas cross 0.21 eV up, which is the classical barrier to capture without light. Any error in HSE06's gap passes into these energies.", "This method has missed carriers that trap themselves on low-spin Co in its oxides, so it may miss one on Rh here, and a level near a band edge may in truth be deeper. At a charge of −1 the extra electrons spread widely from each of the search's usual starting structures that settled in PBEsol, whose conduction band lies too low. So four distorted starting structures were relaxed again at a k-point where that band lies 0.15 eV higher. None gave a settled structure with those electrons localised in the gap. A DX centre isn't ruled out.", "These further numbers aren't settled. A state at a charge of −1 isn't counted, since a carrier is too loosely held for this method to be trusted on its energy. If it is counted, then by r²SCAN's own states, at +1, 0 and −1, (0/−1) lies 0.07 eV below the conduction-band bottom. A carrier in a wide orbital is counted from its band edge there, and moves with it from r²SCAN to HSE06. The energy of so spread an electron depends on the cell. At its one k-point, the perfect crystal's lowest empty level lies 0.05 eV above the conduction-band bottom.", "The remaining notes are on the crystal's structure and ground state.", "In r²SCAN, a gap as narrow as this crystal's is often half the real one, or less."]}, "run_times": {"this_property": ["Our DFT code, r²SCAN single point (12 atoms, 40 k-points): 14 s on 4 vCPUs (Intel Xeon Platinum 8175M).", "Our DFT code, HSE06 single point with band energies, 2 runs (12 atoms, 72 k-points): 3.5 min (bands at 5 k-points) and 3.7 min (bands at 7 k-points) on 16 vCPUs.", "Our DFT code, HSE06 single point (12 atoms, 72 k-points): 1.9 min on 16 vCPUs (AMD EPYC).", "Our DFT code, r²SCAN single point with band energies (12 atoms, 90 k-points, bands at 4 k-points): 6 s on 16 vCPUs (AMD EPYC).", "Our DFT code, r²SCAN DFPT Γ-point phonons, permittivity and Born charges with their ground state (12 atoms, 180 k-points, 8×8×8 k-mesh for the density and further k-points of its own for the field's response): 4.0 min on 16 vCPUs (AMD EPYC).", "pydefect, finite-size charge corrections, 12 runs: 2 s each on 4 vCPUs (AMD EPYC), summing to 24 s.", "Its runs, timed or not, include those on the perfect crystal, and any on an element, but not those behind its hull of competing phases."]}}